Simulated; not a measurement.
{"formula": "BiIn2AlS6", "space_group": "C2/c", "property": "relaxed structure and formation energy", "method": {"name": "r²SCAN+rVV10", "program": "dft", "known_error": "On compounds with a large volume per atom in our tests, it missed measured formation enthalpies by 0.06 eV per atom and volumes by 1.7% on average. Its competing phases and elements may have used one too. Put on one zero, their energies agreed within 0.13 meV per atom in nine of ten, but about one magnetic run in fifty ended in another state."}, "notes": ["A learned potential took the relaxation's first steps, and DFT finished it. No distortion of lower symmetry was looked for, except any that an order of spins or orbitals brings, so the crystal may be unstable against one.", "The values with spin–orbit coupling rest on a further run, with no atom moved. All the others leave it out. In our tests on four compounds of Pb, formation energies lay 0.12 eV per atom below measured enthalpies on average without the coupling, and 0.03 below with it.", "The hull is built from a list of measured and predicted phases of these elements, in the same method. Most of those were relaxed by a learned potential and then loosely by DFT, which in a few left the potential's cell as it was.", "Without spin–orbit coupling, which lowers free atoms of Tl, Pb, Bi and Po, the cohesive energy is too high.", "A label such as S1 counts that element's sites, in the structure's order.", "Our list of phases has no other structure of this formula, so none was compared.", "Without spin–orbit coupling, the gap in r²SCAN+rVV10 of a compound of Pb, Bi or Po can be far wider than the real one, as it is in PbTe and Bi₂Te₃.", "With spin–orbit coupling a gap in r²SCAN+rVV10 is usually too narrow, so it needn't be nearer the real one than the gap without."], "structure": {"cell": {"a": 11.967, "b": 13.047, "c": 6.923, "beta": 112.37}, "sites": [["Bi", "4e", 0, 0.0997, 0.25], ["In", "8f", 0.1203, 0.4139, 0.1543], ["Al", "4e", 0, 0.8246, 0.25], ["S", "8f", 0.1269, 0.2312, 0.0651], ["S", "8f", 0.1204, 0.4116, 0.5161], ["S", "8f", 0.1297, 0.0676, 0.6777]], "relaxed_in": "r²SCAN+rVV10", "before_relaxation": {"source": "a calculated one from the Alexandria database", "space_group": "C2/c", "cell": {"a": 12.315, "b": 13.305, "c": 6.997, "beta": 112.17}, "sites": [["Bi", "4e", 0, 0.0926, 0.25], ["In", "8f", 0.1115, 0.4114, 0.1428], ["Al", "4e", 0, 0.8266, 0.25], ["S", "8f", 0.1224, 0.2317, 0.0614], ["S", "8f", 0.1227, 0.417, 0.5106], ["S", "8f", 0.1278, 0.0676, 0.6795]]}}, "values": {"formation_energy_eV_per_atom": -0.734, "energy_above_hull_meV_per_atom": 86, "cohesive_energy_eV_per_atom": 3.74, "band_gap_eV": 1.65, "gap_is_direct": false, "least_direct_gap_eV": 1.87, "density_g_per_cm3": 4.37, "volume_Å3_per_atom": 24.99, "magnetic_order": "none", "formation_energy_with_spin_orbit_eV_per_atom": -0.699, "band_gap_with_spin_orbit_eV": 1.41, "least_direct_gap_with_spin_orbit_eV": 1.64, "dimensions_of_bonding": 3, "is_polar": false, "nearest_neighbours_Å": {"Al–S": 2.25, "In–S": 2.47, "Bi–S": 2.8}, "neighbours": {"Bi": "6 S (2 at 2.80, 2 at 2.83 and 2 at 2.89 Å) [BiS₆ octahedron, angles 78 to 113°]", "In": "5 S at 2.47 to 2.78 Å", "Al": "4 S (2 at 2.25 and 2 at 2.29 Å) [AlS₄, with angles of 98, 104 and 142°]", "S1": "1 Al at 2.25 Å, 1 In at 2.47 Å (Al–S–In 119°) and 1 Bi at 2.89 Å", "S2": "3 In (1 at 2.47, 1 at 2.50 and 1 at 2.67 Å)", "S3": "1 Al at 2.29 Å, 1 In at 2.78 Å and 2 Bi at 2.80 and 2.83 Å"}, "shortest_distances_of_other_pairs_Å": {"Bi–Al": 3.59, "In–In": 3.6}, "lowest_mixture_of_other_formulas": [{"formula": "BiInS3", "space_group": "Pnma", "share_of_atoms": 0.5, "formation_energy_eV_per_atom": -0.623, "structure_is_by_analogy": true}, {"formula": "Al2S3", "space_group": "I4_1/amd", "share_of_atoms": 0.25, "formation_energy_eV_per_atom": -1.26, "structure_is_from": "the Materials Project"}, {"formula": "In2S3", "space_group": "I4_1/amd", "share_of_atoms": 0.25, "formation_energy_eV_per_atom": -0.772, "structure_is_from": "the Materials Project"}], "energy_above_that_mixture_meV_per_atom": 86}, "notes_on_the_results": {"notes": ["Through its 6 S, Bi shares edges with 2 Bi and 3 Al, and corners with 6 In. Through its 5 S, In shares edges with 2 In, and corners with 3 Bi, 2 In (In–S–In 112°) and 2 Al. Through its 4 S, Al shares edges with 3 Bi, and corners with 4 In.", "The formation energy is relative to rhombohedral Bi, fcc In, fcc Al and orthorhombic S₈.", "No moments survive from a start with parallel spins.", "The band gap is indirect, from a point near k = (1, 0, −0.4) to Γ. The least direct gap lies at Γ. Here k is in the reciprocal axes of the conventional cell."]}, "run_times": {"relaxation_and_ground_state": ["The learned potential PET-MAD, first guess at the structure, which DFT may not use (20 atoms): 12 s on 4 vCPUs (Intel Xeon).", "r²SCAN+rVV10 single point, 2 runs (20 atoms): 10 s (24 k-points, spin-polarised) and 12 s (90 k-points) on 16 vCPUs (AMD EPYC).", "r²SCAN+rVV10 single point (20 atoms, 12 k-points): 14 s on 4 vCPUs (AMD EPYC).", "r²SCAN+rVV10 relaxation (20 atoms, 24 k-points, 7 steps): 15 s on 16 vCPUs (AMD EPYC).", "r²SCAN+rVV10 single point with band energies, 2 runs (20 atoms, 24 k-points): 8 s (bands at 16 k-points) and 19 s (bands at 67 k-points) on 16 vCPUs (AMD EPYC).", "r²SCAN+rVV10+SOC single point with band energies, 2 runs (20 atoms, 12 k-points): 18 s (with a search for the band edges over many further k-points) and 20 s (bands at 12 k-points) on 16 vCPUs (AMD EPYC).", "Together these used 29 vCPU-minutes."]}}